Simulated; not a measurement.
{"formula": "CsEu2F7", "space_group": "C2/m", "property": "Mössbauer parameters", "of": {"nucleus": "151Eu"}, "method": {"name": "r²SCAN", "program": "dft", "known_error": "In our tests its isomer shifts missed 26 measured ones by 1.3 mm/s on average, of a range of 14."}, "notes": ["The parameters are for atoms at rest. Velocities are for the γ ray of 21.54 keV. The coupling is eQVzz, for the ground level's tabulated quadrupole moment Q of +903 mb (Stone, IAEA, INDC(NDS)-0833, 2021).", "The isomer shift is against EuF₃, from the density at the nucleus by a straight line that is fitted to the measured shifts of 26 sites. It spreads the shifts of Eu(II) about half as widely again as they are measured. For Eu(III) it has held only in oxides and a fluoride. Beside Cl and Br, r²SCAN left that ion partly divalent, and its shift 4 mm/s too low. We haven't compared this nucleus's calculated couplings with measured ones.", "Spin–orbit coupling is left out, which can move the gradients at and beside Eu. In our tests it moved some heavy elements' by next to nothing, and Bi's in Bi₂Se₃ by over half.", "The gradients are those of the magnetic state, whose order, uneven filling of the orbitals or slight distortion can give a site a gradient or an asymmetry that the structure's symmetry forbids.", "The remaining notes are on the crystal's structure and ground state.", "r²SCAN puts Eu's filled 4f levels too high, which narrows the gap of a compound of divalent Eu or closes it, and its volume can be 5% too small. It also binds trivalent Eu too weakly, by about 0.6 eV for each Eu atom beyond its usual error, in our test against measurement.", "Beside the open 4f shell of trivalent Ce, Eu or Yb, the gap in r²SCAN usually opens at the 4f levels, and was 4 to 8 times too narrow in our tests on five oxides.", "r²SCAN can choose the wrong magnetic order, or give one to a crystal that really has none."], "caution": "The crystal's structure or ground state is in some doubt; see the notes after the results.", "values": {"sites": {"Eu": {"isomer_shift_mm_per_s": 2.1, "quadrupole_coupling_mm_per_s": null}}}, "structure": {"cell": {"a": 13.603, "b": 8.956, "c": 6.883, "beta": 117.2}, "sites": [["Cs", "4i", 0.2313, 0, 0.4654], ["Eu", "8j", 0.0947, 0.2498, 0.8073], ["F", "4g", 0, 0.2071, 0], ["F", "4i", 0.0919, 0, 0.7675], ["F", "4i", 0.3965, 0, 0.1928], ["F", "8j", 0.084, 0.2649, 0.4608], ["F", "8j", 0.2285, 0.2732, 0.1605]], "relaxed_in": "r²SCAN", "starting_structure": "a calculated one, made by putting other elements into a structure from the Materials Project or the Crystallography Open Database and relaxing it with the learned potential PET-OMat"}, "ground_state": {"method": "r²SCAN", "program": "dft", "energy_above_hull_meV_per_atom": null, "magnetic_order": "ferromagnetic", "kind_of_order_is_decided_in_this_method": false}, "notes_on_the_results": {"notes": ["At Eu the calculation gives a quadrupole coupling eQVzz of +7.61 mm/s, from Vzz = +6.06 at 22° to its shortest bond (to F) and η = 0.46, with Vzz in 10²¹ V/m².", "No quadrupole coupling is given as a value, since the f shell isn't half full, and this calculation can't be relied on for which of its orbitals are filled.", "No hyperfine field is given, since in our tests at Eu and Gd its contact part was 3 to 8 times the whole measured field.", "The remaining notes are on the crystal's structure and ground state.", "The crystal's relaxation began in space group Cmmm with 10 atoms in the primitive cell, and didn't keep that symmetry.", "Its Eu has a moment of about 6 μB, which marks it as trivalent, or nearly so. The real trivalent ion has no moment in its ground state, since its orbital moment, which is left out here, cancels its spin. r²SCAN also puts its one empty majority-spin 4f level at or just above the Fermi level, which closes any real gap or makes it far too narrow.", "The magnetic order is undecided, since the lowest states are too close to rank with confidence.", "The f electrons can settle in several states here, and a plain start needn't reach the lowest. So after a first relaxation and search of the magnetic orders, the DFT code searched for it, on coarse settings and with no symmetry imposed. The r²SCAN structure and order were then found again, starting from that search's orbitals. A lower state may still exist, as in a larger cell. The crystal isn't compared with competing phases, since their orbitals weren't searched in that way."]}, "run_times": {"this_property": ["r²SCAN single point with electric field gradients (20 atoms, 120 k-points, spin-polarised): 9.1 min on 4 vCPUs (Intel Xeon)."]}}